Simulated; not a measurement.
{"material": "amorphous SiO₂/largely crystalline HfO₂ with an oxide layer of 75% Nb and 25% Zr", "family": "dipole layers between amorphous silica and largely crystalline hafnia", "design": {"dopant": "Nb", "codopant": "Zr", "share": 25}, "added_cations_1e14_per_cm2": {"Nb": 5.44, "Zr": 1.81}, "method": "Learned potentials made this structure. NEP89 quenched the two films, and PET-MAD relaxed them, and then, with every mass set to 25 u, melted the middle of the stack at 5000 K, held it at 3200 K for 4.5 ps, cooled it to 1400 K in 9 ps and then to 100 K, and relaxed it. r²SCAN at 500 eV (PAW, Γ point, dipole correction) then relaxed it for up to 12 steps, towards 0.12 eV/Å. Atoms tagged 0 stayed where the potentials put them, and those tagged 2 moved as one body. The undoped stacks' and crystalline oxides' values were calculated beforehand in the DFT code, with the same PAW files. A threshold shift is the vacuum step of a blank, which is the same stack with a layer of HfO₂, less this stack's.", "check_against_measurements": "This method missed its check: for six elements, differences between mean shifts were 0.32 V off, where 0.25 was allowed and predicting no change gives 0.44. That supports a large change's direction, and not its size. The other quantities are unchecked. No measured shift was compared for Nb. No measured shift was compared for Zr.", "limits": "There is no silicon channel, gate metal or fixed charge, and the layer was put at the interface by hand. The potentials have no explicit long-range electrostatics. PET-MAD's energies favour large dipoles more than r²SCAN's do, so it probably exaggerates differences between layers. The slab's free faces can set its gap. The melt's height is fixed by an assumed volume for each oxide, which the added thickness mostly repeats.", "note": "This is one small glass. Its step scatters from glass to glass by 0.6 to 1.2 V, depending on the layer, so only the mean of many is a prediction. A state's shares are as the DFT code divides it among the atoms, and another division would give other shares.", "zero_of_the_shifts": "The blank only adds HfO₂ to HfO₂, which should shift nothing, yet its vacuum step lies 0.26 ± 0.05 V from that of the stack with no layer, for an unknown cause. So the zero of these shifts is unsure by about that much, and those from the blank were mostly more negative than the measured ones. This layer's mean shift is negative from the blank and positive from the stack with no layer, so the calculation doesn't show which way it moves a threshold.", "threshold_shift_of_all_cells_V": {"mean": -0.156, "standard_error": 0.06, "cells": 126, "mean_from_the_stack_with_no_layer": 0.112}, "r2SCAN": {"vacuum_step_hafnia_less_silica_eV": -1.262, "slab_gap_eV": 3.188, "highest_filled_state_shares": {"Si": 0.0, "O": 0.95, "Hf": 0.03, "Zr": 0.02, "Nb": 0.0}, "lowest_empty_state_shares": {"Si": 0.02, "O": 0.33, "Hf": 0.01, "Zr": 0.0, "Nb": 0.65}, "threshold_shift_V": -0.111, "largest_force_left_eV_per_angstrom": 0.092, "dopants": {"Nb": {"effective_coordination_number": 4.59, "oxygen_bond_angstrom": 1.903, "share_of_its_oxygens_on_Si": 0.3, "share_of_its_oxygens_on_Hf": 0.59}, "Zr": {"effective_coordination_number": 5.27, "oxygen_bond_angstrom": 2.057, "share_of_its_oxygens_on_Si": 0.33, "share_of_its_oxygens_on_Hf": 0.56}}, "Si_O_Si_bridges": 42, "oxygens_on_one_Si": 12, "O_O_bonds": 0}, "structure_from_the_learned_potentials": {"cell_angstrom": [10.5, 10.5, 30.0], "elements": "Si Si Si O Si O Si O O O O Si Si Si Si O O Si O Si Si O O Si O Si O O Si O O Si O Si O Si Si O Si Si Si O O O O O O O O Si O O O O Si O O O O O O O O O O O O O O O O O O Hf Hf O O O O O O O O O Hf O O O O O O O O Hf O O O Hf O Hf O O Hf O Hf Hf Hf O O O Hf O O Hf Hf O O Hf O O Hf Hf O O O Hf Hf O O Hf Hf O Hf O O O O Hf Hf O O Hf O O Zr O O O O Zr O O Nb O O O O Nb O O O Nb O O O Nb O O Nb O Nb", "tags": "101111000111011101011101101001101000010001110000010101001001000001010111211112112111222122212111221211221122222222112222112121111211212112121221111111111111111111111111111", "positions_angstrom": [[3.236, 7.492, 11.371], [4.583, 10.281, 6.362], [5.545, 5.989, 11.155], [10.219, 8.173, 13.51], [9.254, 8.453, 12.208], [8.335, 3.693, 10.334], [7.96, 3.932, 8.748], [3.571, 0.845, 5.604], [2.392, 4.998, 7.866], [1.132, 2.562, 12.846], [6.017, 6.925, 9.917], [7.79, 6.03, 13.057], [2.43, 1.911, 6.121], [2.936, 10.349, 11.342], [4.34, 3.291, 10.548], [2.931, 0.862, 10.113], [4.439, 0.126, 7.965], [1.646, 3.826, 11.946], [9.932, 1.533, 7.62], [9.307, 4.727, 11.126], [8.39, 0.821, 11.543], [4.546, 6.868, 12.062], [4.771, 2.489, 9.143], [2.759, 4.768, 14.609], [4.893, 4.765, 10.359], [3.667, 1.329, 8.766], [2.912, 6.543, 10.106], [2.744, 3.464, 5.693], [8.448, 7.494, 6.919], [8.906, 9.998, 12.284], [1.498, 10.199, 12.064], [3.612, 7.319, 6.649], [2.208, 4.855, 13.061], [7.721, 10.218, 6.18], [0.664, 5.128, 6.0], [2.115, 6.365, 8.698], [6.062, 6.389, 8.388], [8.898, 1.979, 12.578], [2.249, 4.91, 6.241], [8.604, 1.15, 8.474], [9.87, 1.815, 6.016], [2.735, 3.433, 10.825], [10.036, 8.245, 10.793], [8.882, 6.059, 10.278], [9.361, 3.34, 5.679], [0.924, 1.578, 5.552], [7.606, 2.42, 8.289], [9.434, 7.773, 8.197], [8.337, 8.736, 5.878], [9.847, 7.157, 9.607], [4.711, 6.505, 7.527], [4.951, 2.629, 11.87], [7.852, 10.403, 7.793], [6.001, 10.22, 14.208], [9.651, 4.77, 6.423], [9.295, 4.494, 7.995], [0.634, 6.322, 9.233], [6.132, 10.405, 5.835], [3.072, 6.178, 5.593], [9.042, 5.046, 12.698], [4.128, 8.732, 6.063], [7.008, 7.414, 7.613], [8.808, 6.131, 6.088], [6.715, 4.896, 8.377], [2.352, 7.602, 7.659], [2.101, 5.894, 15.558], [8.712, 0.802, 5.437], [2.218, 7.723, 12.614], [2.51, 1.845, 7.748], [8.94, 0.876, 10.032], [6.601, 5.377, 12.181], [0.364, 4.323, 11.091], [8.667, 1.681, 24.49], [5.67, 8.496, 18.762], [6.053, 1.914, 19.182], [1.224, 8.396, 17.426], [1.919, 3.057, 18.788], [8.637, 3.432, 22.535], [7.98, 7.524, 12.431], [4.523, 3.327, 18.851], [0.983, 8.667, 24.563], [2.104, 1.637, 20.849], [6.047, 1.893, 17.068], [4.405, 8.577, 20.705], [4.792, 5.169, 23.019], [8.671, 8.673, 24.499], [8.634, 10.42, 22.543], [2.208, 0.064, 18.976], [5.912, 3.422, 22.723], [3.422, 1.674, 24.502], [8.64, 6.931, 22.534], [4.416, 4.818, 14.627], [0.667, 6.925, 22.734], [3.035, 6.626, 20.481], [7.09, 3.867, 19.268], [9.286, 5.226, 20.813], [3.423, 8.664, 24.49], [7.381, 6.922, 24.116], [9.974, 1.682, 20.864], [10.047, 5.177, 23.021], [6.526, 6.646, 19.909], [4.367, 7.42, 15.475], [7.376, 3.427, 24.116], [3.388, 6.903, 22.542], [5.572, 5.198, 18.81], [8.472, 0.064, 20.339], [10.047, 8.672, 23.032], [3.382, 10.426, 22.545], [3.383, 3.413, 22.536], [3.421, 5.16, 24.496], [10.048, 1.675, 23.028], [0.98, 1.675, 24.558], [0.978, 5.175, 24.554], [7.379, 10.424, 24.124], [8.377, 7.076, 20.441], [7.355, 1.735, 20.796], [0.66, 3.425, 22.737], [2.132, 10.42, 24.133], [6.232, 8.67, 24.547], [0.661, 10.422, 22.75], [8.694, 3.357, 20.353], [2.912, 7.281, 16.759], [6.226, 5.173, 24.545], [9.558, 7.251, 18.804], [8.668, 5.181, 24.486], [2.52, 10.333, 16.907], [3.169, 3.444, 20.409], [10.047, 10.361, 18.954], [3.646, 6.345, 18.521], [2.131, 6.916, 24.126], [3.607, 0.0, 20.434], [1.692, 8.104, 20.204], [4.791, 1.674, 23.025], [6.071, 6.842, 17.538], [6.229, 1.68, 24.548], [4.621, 1.755, 20.903], [7.332, 8.989, 19.892], [4.799, 8.668, 23.023], [9.366, 1.505, 17.142], [5.906, 10.424, 22.739], [9.678, 8.724, 20.927], [2.131, 3.421, 24.124], [5.913, 6.919, 22.725], [4.556, 5.117, 20.801], [5.776, 6.126, 15.637], [5.724, 2.246, 14.476], [6.435, 9.409, 17.064], [5.18, 0.065, 19.171], [7.88, 0.98, 18.505], [4.512, 2.97, 15.95], [1.952, 5.053, 20.647], [0.375, 0.25, 14.385], [6.431, 0.336, 15.971], [8.253, 0.593, 15.698], [3.804, 8.926, 17.688], [2.603, 3.301, 15.306], [9.772, 2.734, 15.471], [1.339, 9.078, 13.629], [5.569, 4.498, 16.848], [3.878, 0.974, 16.177], [9.804, 2.813, 18.662], [10.251, 1.892, 13.926], [3.874, 0.28, 12.593], [3.474, 8.96, 10.735], [2.265, 9.063, 15.243], [5.509, 1.136, 12.966], [7.479, 6.117, 14.603], [0.82, 1.061, 17.19], [0.314, 8.571, 19.06], [6.785, 0.76, 11.613], [0.942, 1.648, 19.318]]}, "structure_after_r2SCAN": {"cell_angstrom": [10.5, 10.5, 30.0], "elements": "Si Si Si O Si O Si O O O O Si Si Si Si O O Si O Si Si O O Si O Si O O Si O O Si O Si O Si Si O Si Si Si O O O O O O O O Si O O O O Si O O O O O O O O O O O O O O O O O O Hf Hf O O O O O O O O O Hf O O O O O O O O Hf O O O Hf O Hf O O Hf O Hf Hf Hf O O O Hf O O Hf Hf O O Hf O O Hf Hf O O O Hf Hf O O Hf Hf O Hf O O O O Hf Hf O O Hf O O Zr O O O O Zr O O Nb O O O O Nb O O O Nb O O O Nb O O Nb O Nb", "tags": "101111000111011101011101101001101000010001110000010101001001000001010111211112112111222122212111221211221122222222112222112121111211212112121221111111111111111111111111111", "positions_angstrom": [[3.252, 7.475, 11.348], [4.583, 10.281, 6.362], [5.573, 5.988, 11.166], [10.222, 8.164, 13.496], [9.256, 8.463, 12.203], [8.335, 3.693, 10.332], [7.96, 3.932, 8.748], [3.571, 0.845, 5.604], [2.392, 4.998, 7.866], [1.182, 2.535, 12.802], [6.031, 6.921, 9.919], [7.838, 6.039, 13.049], [2.43, 1.911, 6.121], [2.934, 10.323, 11.32], [4.342, 3.292, 10.539], [2.931, 0.852, 10.107], [4.439, 0.126, 7.965], [1.665, 3.81, 11.902], [9.932, 1.533, 7.62], [9.325, 4.721, 11.107], [8.399, 0.829, 11.531], [4.562, 6.87, 12.054], [4.771, 2.489, 9.143], [2.794, 4.739, 14.566], [4.94, 4.749, 10.381], [3.667, 1.329, 8.766], [2.939, 6.515, 10.089], [2.744, 3.464, 5.693], [8.448, 7.494, 6.919], [8.887, 10.002, 12.285], [1.489, 10.16, 12.027], [3.612, 7.319, 6.649], [2.256, 4.83, 13.012], [7.721, 10.218, 6.18], [0.664, 5.128, 6.0], [2.115, 6.365, 8.698], [6.062, 6.389, 8.388], [8.94, 1.982, 12.553], [2.249, 4.91, 6.241], [8.604, 1.15, 8.474], [9.87, 1.815, 6.016], [2.735, 3.453, 10.754], [10.025, 8.26, 10.783], [8.891, 6.053, 10.262], [9.361, 3.34, 5.679], [0.924, 1.578, 5.552], [7.606, 2.42, 8.289], [9.434, 7.773, 8.197], [8.337, 8.736, 5.878], [9.848, 7.165, 9.608], [4.711, 6.505, 7.527], [4.896, 2.611, 11.876], [7.852, 10.403, 7.793], [6.024, 10.187, 14.141], [9.651, 4.77, 6.423], [9.295, 4.494, 7.995], [0.644, 6.342, 9.249], [6.132, 10.405, 5.835], [3.072, 6.178, 5.593], [9.081, 5.058, 12.676], [4.128, 8.732, 6.063], [7.008, 7.414, 7.613], [8.808, 6.131, 6.088], [6.715, 4.896, 8.377], [2.352, 7.602, 7.659], [2.131, 5.88, 15.492], [8.712, 0.802, 5.437], [2.208, 7.69, 12.569], [2.51, 1.845, 7.748], [8.96, 0.866, 10.023], [6.626, 5.389, 12.204], [0.374, 4.306, 11.062], [8.732, 1.687, 24.394], [5.714, 8.491, 18.685], [6.096, 1.91, 19.111], [1.267, 8.402, 17.338], [1.936, 3.104, 18.718], [8.702, 3.438, 22.44], [7.983, 7.53, 12.407], [4.548, 3.317, 18.754], [1.048, 8.673, 24.468], [2.154, 1.639, 20.761], [6.086, 1.886, 17.004], [4.468, 8.575, 20.618], [4.857, 5.175, 22.924], [8.736, 8.679, 24.404], [8.7, 10.426, 22.448], [2.256, 0.075, 18.886], [5.977, 3.429, 22.628], [3.487, 1.68, 24.406], [8.705, 6.937, 22.439], [4.451, 4.791, 14.596], [0.732, 6.932, 22.639], [3.087, 6.65, 20.397], [7.125, 3.843, 19.196], [9.347, 5.215, 20.713], [3.488, 8.67, 24.394], [7.446, 6.928, 24.021], [10.039, 1.681, 20.761], [10.112, 5.183, 22.926], [6.61, 6.616, 19.843], [4.424, 7.39, 15.432], [7.441, 3.433, 24.02], [3.453, 6.909, 22.446], [5.628, 5.194, 18.744], [8.525, 0.053, 20.246], [10.112, 8.678, 22.937], [3.447, 10.432, 22.45], [3.448, 3.42, 22.441], [3.486, 5.166, 24.4], [10.113, 1.681, 22.933], [1.046, 1.681, 24.463], [1.043, 5.181, 24.458], [7.444, 10.43, 24.028], [8.451, 7.065, 20.347], [7.411, 1.721, 20.72], [0.725, 3.431, 22.642], [2.197, 10.427, 24.038], [6.297, 8.676, 24.452], [0.726, 10.428, 22.654], [8.74, 3.347, 20.258], [2.952, 7.264, 16.687], [6.292, 5.18, 24.45], [9.632, 7.241, 18.711], [8.733, 5.187, 24.391], [2.57, 10.32, 16.818], [3.212, 3.46, 20.326], [10.08, 10.359, 18.823], [3.704, 6.343, 18.443], [2.196, 6.923, 24.031], [3.653, -0.001, 20.342], [1.763, 8.14, 20.119], [4.856, 1.68, 22.93], [6.132, 6.835, 17.477], [6.294, 1.686, 24.453], [4.671, 1.762, 20.81], [7.389, 8.977, 19.804], [4.864, 8.674, 22.928], [9.415, 1.46, 17.078], [5.972, 10.43, 22.644], [9.746, 8.736, 20.825], [2.196, 3.427, 24.029], [5.978, 6.925, 22.63], [4.611, 5.118, 20.709], [5.839, 6.105, 15.587], [5.759, 2.211, 14.432], [6.462, 9.403, 16.984], [5.218, 0.06, 19.092], [7.913, 0.963, 18.432], [4.554, 2.963, 15.921], [2.012, 5.078, 20.584], [0.438, 0.22, 14.364], [6.46, 0.329, 15.893], [8.283, 0.58, 15.616], [3.841, 8.916, 17.62], [2.638, 3.276, 15.272], [9.821, 2.712, 15.417], [1.358, 9.048, 13.601], [5.651, 4.482, 16.79], [3.955, 0.936, 16.098], [9.833, 2.792, 18.559], [10.305, 1.865, 13.888], [3.868, 0.231, 12.579], [3.478, 8.939, 10.703], [2.348, 9.021, 15.179], [5.504, 1.112, 12.926], [7.572, 6.13, 14.601], [0.886, 1.07, 17.106], [0.367, 8.578, 18.968], [6.791, 0.799, 11.568], [0.996, 1.661, 19.221]]}, "run_times": ["melt and quench of 2 cells with the learned potential PET-MAD, 64 runs (171 atoms): 4,089 to 6,558 s each on 4 vCPUs (AMD EPYC).", "r²SCAN relaxation, 128 runs (171 atoms): 105 to 1,025 s each on 16 vCPUs (AMD EPYC, Intel Xeon).", "HSE06 single point, 4 runs (171 atoms): 503 to 756 s each on 16 vCPUs (AMD EPYC)."]}